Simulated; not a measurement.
{"defect": "a dangling bond on Si, backed by three C", "passivant": "N in place of the Si", "place": "0.7 Å into the 4H-SiC from interface 1, the Si face, (0001), of 4H-SiC under SiO₂", "stack": "SiO₂ on the polar faces of 4H-SiC (model 3)", "series": ["one dangling bond's passivants (at H183, a dangling bond on Si, backed by three C) in a stack of SiO₂ on the polar faces of 4H-SiC (model 3), by the passivant"], "model": "The clean cell has 280 atoms and is 11.1 × 11.1 Å in the plane. It repeats 15 Å of 4H-SiC and 12 Å of amorphous SiO₂, with no vacuum. In the plane the 4H-SiC has r²SCAN's lattice constant (a = 3.078 Å). The film is one small, fully bonded network of about 2.2 g/cm³, which stands in for the glass. Interface 1 has 11 Si–O bonds to the film, with one C adatom on a hollow between three Si (the H3 site). Interface 2 has six C–Si and three C–O bonds to the film. The cell is one of 48 networks that were annealed by switching bonds under a model of springs, with eight H atoms on chosen sorts of site. The learned potential PET-MAD relaxed the lowest, and r²SCAN chose among eight for a low energy, a clean gap, a small field in the channel and a usual density. The cell was aged until 47 anneals and pushes with PET-MAD proposed nothing that r²SCAN put 0.01 eV lower. r²SCAN then relaxed its atoms and its period. A real interface has many local structures, and this is only one.", "method": "Plane-wave PAW DFT in our DFT code, with waves that fade out about a cutoff of 510 eV and end at 561, the one k-point (¼, ¼, ¼) and 0.01 eV of Gaussian smearing. The meta-GGA r²SCAN and the screened hybrid HSE06 each relaxed all the atoms, at a fixed lattice. The learned potential PET-MAD, which knows no charge, relaxed 12 starts of the bare defect and 17 with the passivant, and proposed their forms. Rough neutral single points, and then the relaxed states' orbitals, suggested which charges could be stable with the Fermi level between about -1.6 and 4.7 eV on HSE06's scale below. No charge past ±4 was tried, nor past ±2 in a cell that differs from the clean one only by an O atom or an added H. r²SCAN relaxed the likeliest forms, and any that were built by rule, with the charge +1, 0 or −1 when bare and +4, +3, +2, +1, 0, −1, −2, −3 or −4 with the passivant. HSE06 relaxed the lowest of them, and further starts. Each charge's lowest state was then solved again with a free spin and a search for lower electronic states. A charge counts only if it stays at the defect, and its periodic images are removed by this study's own solution of Komsa and Pasquarello's model for layered dielectrics. The single points are only of the charges that HSE06 holds. So small a cell can't show a shallow level. A layer's band edges are calculated apart, in the same functional on a k-mesh, and lined up by the potential at its inner atoms. They are the bulk material's, and lack a thin layer's confinement, though a monolayer's are those of the lone sheet. A crystal's have r²SCAN's shift from spin–orbit coupling, which nothing else has, and a glass's lie in the tails of its bands. No energy has vibrations or temperature.", "known_errors": "Against 10 measured activation energies of H₂'s reaction with dangling bonds and of the H's loss, with zero-point terms, HSE06 was 0.35 eV off on average (16% of their size). That missed our marks, but beat predicting no change between like cases. The others' mean misses were: HISS 0.36 eV (17%), r²SCAN 0.39 eV (18%). At the Si and Ge of a channel, its barriers counted from H₂ in the gas were on average 0.33 eV too low (21%), and its energies to free an H atom 0.48 eV too high (18%). Some of the measured barriers count from H₂ dissolved in the oxide, which could move that first error by 0.1 eV (6%) either way. Those are all in Si, SiGe, SiC or SiO₂, and no other material's, passivant's or step's energy was checked. r²SCAN's anharmonic X–H stretches were on average 2.6% from 12 measured ones, some of them on free surfaces. That failed our check, as it did no better between like cases than predicting no change. Against 10 measured levels of dangling bonds at Si and SiC under SiO₂, HSE06 was 0.58 eV off on average (28% of the gap). That failed our check, as it did no better between like cases than predicting no change. On Si its +1/0 levels were on average 0.31 eV too low (28%), and its 0/−1 levels 0.13 eV too high (12%). On SiC those of a C adatom over a second-layer C, which may not be the measured centre, were 2.01 eV too high (62%). On the hollow site, which was tried afterwards, its +1/0 level was 0.43 eV too low (13%), and its 0/−1 level 0.92 eV too high (28%). Against 46 measured levels of main-group defects in bulk crystals, placed in the middle of such stacks' channels, HSE06 gave a value for 43, and was 0.13 eV off on average (7% of the gap). That missed our marks, but beat predicting no change between like cases. Against 24 measured levels of transition metals placed likewise, HSE06 was 0.18 eV off on average (13% of the gap). That passed our check. Against 9 measured levels in insulators, which are less surely assigned, HSE06 gave a value for 7, and was 0.54 eV off on average (8% of the insulator's calculated gap), mostly too low. That missed our marks, but beat predicting no change between like cases. Against 36 measured valence offsets at insulators, HSE06 was 0.73 eV off on average (36% of their size), mostly too low. That missed our marks, but beat predicting no change between like cases. HSE06's isotropic hyperfine couplings were a median of 22% from 9 measured ones. That missed our marks, but beat predicting no change between like cases. This stack's HSE06 barrier for holes from 4H-SiC into amorphous SiO₂, at its (0001) face, is 0.30 eV (11%) under the median of 4 laboratories' measurements, which span 1.1 eV. This stack's HSE06 barrier for electrons from the valence edge of 4H-SiC into amorphous SiO₂, at its (0001) face, is 1.05 eV (18%) under one laboratory's measurement. A 4×4 k-mesh moved r²SCAN's formation energies of seven defects by up to 0.03 eV (about 1%) in a stack on Si that is 12 Å wide, and a Si vacancy's by 0.18 eV (about 5%) in one of 11 Å. The search for forms had one round unless the method says two, and it can miss a lower one, above all in a glass. After one round, a harder search put some charge over 0.1 eV lower in r²SCAN in 18 of 70 random defects, by 0.55 eV on average (19% of those formation energies) and up to 1.3. After two, a third round did so in 8 of 50 others, by 0.47 eV on average (23% of those formation energies) and up to 1.0. A state with fewer than two unpaired electrons had our DFT code's light search for lower electronic states, and its standard one lowered none of 180 such states. In 139 defects, VASP's r²SCAN levels on the same structures differed by 0.02 eV on average (0.8% of the first layer's HSE06 gap). In 73 cases drawn at random, a wider search from another seed found a passivated form over 0.1 eV lower in r²SCAN for 21, by up to 3.44 eV (74% of its binding energy). In 69 cases, VASP's r²SCAN binding energy on the same structures differed by 0.03 eV on average (0.5%).", "notes": ["Where a charge has rebonded, that goes into its binding and reaction energies too.", "With the passivant: In HSE06's charge −2 every held start rebonded, so that the defect left the site at which it was made, or spread into the glass. A level to a charge that stayed includes that rearrangement, which needn't be undone when the carrier returns.", "With the passivant: In r²SCAN charge −2 lies 0.30 eV lower, by its relaxation alone, once the defect has moved to a site nearby, which r²SCAN's values leave out and the other functionals' include. So its levels and U with that charge don't compare with theirs.", "With the passivant: In charge −2 the atoms ended in different forms in HSE06 and r²SCAN, so part of their difference is one of structure.", "With the passivant: At a level outside the gap of 4H-SiC, one of the two charges would in time give its carrier to those bands. It stays at the defect here, since this thin cell's gap is wider or its own atoms hold it."], "conventions": "Edges, levels and orbitals count from each functional's own valence edge of 4H-SiC, where that layer comes nearest to the bare defect. A built-in field makes that edge vary with depth, which moves any energy that changes the charge. A binding energy is what it takes to remove the passivant, and a reaction energy is negative where passivation gives energy off. A solid element has its r²SCAN structure, a dense k-mesh, and no spin unless it's Cr, Mn, Fe, Co or Ni. An energy at an edge or at mid-gap has the Fermi level there in 4H-SiC, and each defect in its lowest held charge. Atoms keep their numbers in the clean stack, added ones follow those, and z runs across the layers. Each near atom is at its periodic image nearest the defect, so a bond may cross the cell's edge. An IAO charge is an atom's charge in our DFT code's intrinsic atomic orbitals.", "band_edges_eV": {"HSE06": {"4H-SiC": {"valence": 0.0, "conduction": 3.13}, "amorphous SiO₂": {"valence": -2.52, "conduction": 4.96}}, "HISS": {"4H-SiC": {"valence": 0.0, "conduction": 3.67}, "amorphous SiO₂": {"valence": -2.88, "conduction": 5.66}}, "TASK": {"4H-SiC": {"valence": 0.0, "conduction": 2.96}, "amorphous SiO₂": {"valence": -2.31, "conduction": 6.19}}, "r²SCAN": {"4H-SiC": {"valence": 0.0, "conduction": 2.6}, "amorphous SiO₂": {"valence": -2.07, "conduction": 4.29}}, "G₀W₀ from HSE06, in the bulk crystal, on HSE06's scale, with no like correction to the defect's levels": {"known_error": "G₀W₀'s edges aren't shown to be better than the hybrids'. It has no vertex terms or vibrations, its gap of Si is 1.41 eV, or 26% over the 1.12 measured at room temperature, and a start from r²SCAN made seven crystals' gaps 6 to 15% narrower.", "4H-SiC": {"valence": -0.68, "conduction": 3.01}}}, "reaction_energy_at_mid-gap_eV": {"exchanging atoms with N₂ molecules and Si": {"HSE06": 3.02, "HISS": 3.36, "r²SCAN": 3.06}}, "effect on the gap of 4H-SiC": {"bare, it has a deep level in the gap; with the passivant, it has a deep level in the gap": ["HSE06", "HISS", "TASK", "r²SCAN"]}, "lowest_held_charges_as_the_Fermi_level_rises_through_that_gap": {"bare": {"HSE06": ["+1", "0", "−1"], "HISS": ["+1", "0", "−1"], "TASK": ["+1", "0", "−1"], "r²SCAN": ["+1", "0", "−1"]}, "passivated": {"HSE06": ["+1", "0"], "HISS": ["+1", "0", "−1"], "TASK": ["+1", "0", "−1"], "r²SCAN": ["+1", "0"]}}, "charge_transition_levels_eV": {"bare": {"+1/0": {"HSE06": 1.54, "HISS": 1.82, "TASK": 1.19, "r²SCAN": 1.07}, "0/−1": {"HSE06": 2.84, "HISS": 3.31, "TASK": 2.63, "r²SCAN": 2.44}}, "passivated": {"+2/+1": {"HSE06": -0.24, "HISS": -0.04, "TASK": -0.57}, "+1/0": {"HSE06": 0.8, "HISS": 1.06, "TASK": 0.5, "r²SCAN": 0.49}, "0/−1": {"HSE06": 3.22, "HISS": 3.56, "TASK": 2.65, "r²SCAN": 2.63}, "−1/−2": {"HSE06": 3.47, "HISS": 3.88, "TASK": 3.11, "r²SCAN": 3.39}}}, "agreement_of_the_functionals": {"all_give_the_reaction_with_the_elements_one_sign": true}, "bare_at_mid-gap_in_HSE06": [{"charge": "0", "net_spin_moment_mu_B": 1, "atoms": [{"atom": "Si179", "bonds_angstrom": {"C153": 1.889, "C163": 1.899, "C165": 1.909}, "bond_angles_degrees": [109.1, 110.3, 114.0], "iao_charge": 0.74, "iao_charge_in_the_clean_stack": 0.9}], "largest_move_of_a_host_atom_angstrom": {"within 5 Å": 0.03, "beyond": 0.0}, "hirshfeld_spins": {"Si179": 0.6}, "hyperfine_couplings_MHz": [{"atom": "Si179", "isotope": "Si-29", "isotropic": -584.0, "principal_values": [-727.5, -512.5, -512.0]}, {"atom": "Si148", "isotope": "Si-29", "isotropic": -35.2, "principal_values": [-41.0, -32.6, -31.9]}, {"atom": "C165", "isotope": "C-13", "isotropic": 27.5, "principal_values": [22.5, 22.8, 37.4]}, {"atom": "Si150", "isotope": "Si-29", "isotropic": -31.2, "principal_values": [-36.5, -28.9, -28.0]}], "localised_orbitals": [{"eV": 0.98, "spin": "up", "filling": 1.0, "share_on_the_near_atoms": 0.87, "largest_shares": {"Si179": 0.52}}, {"eV": 3.28, "spin": "down", "filling": 0.0, "share_on_the_near_atoms": 0.76, "largest_shares": {"Si179": 0.4}}], "included_correction_for_periodic_images_eV": 0.0}], "passivated_in_HSE06": [{"charge": "+2", "net_spin_moment_mu_B": 0, "atoms": [{"atom": "N281", "bonds_angstrom": {"C163": 1.34, "C153": 1.551, "C165": 1.622}, "bond_angles_degrees": [115.5, 121.0, 122.4], "iao_charge": 0.04}, {"atom": "Si148", "bonds_angstrom": {"C134": 1.801, "C130": 1.806, "C135": 1.806}, "bond_angles_degrees": [117.6, 118.3, 119.5], "iao_charge": 1.14, "iao_charge_in_the_clean_stack": 1.05}, {"atom": "C163", "bonds_angstrom": {"N281": 1.34, "Si177": 1.981, "Si176": 2.215}, "bond_angles_degrees": [103.1, 126.4, 129.8], "iao_charge": -0.34, "iao_charge_in_the_clean_stack": -1.02}], "new_bonds_angstrom": {"C153–N281": 1.55, "C163–N281": 1.34, "C165–N281": 1.62}, "broken_bonds_angstrom": {"Si148–C163": 2.74}, "largest_move_of_a_host_atom_angstrom": {"within 5 Å": 0.54, "beyond": 0.1}, "localised_orbitals": [{"eV": 0.81, "spin": "both", "filling": 0.0, "share_on_the_near_atoms": 0.77, "largest_shares": {"C163": 0.23, "N281": 0.19, "Si148": 0.11, "Si176": 0.04}}], "included_correction_for_periodic_images_eV": 0.3}, {"charge": "+1", "net_spin_moment_mu_B": 1, "atoms": [{"atom": "N281", "bonds_angstrom": {"C153": 1.519, "C163": 1.524, "C165": 1.562}, "bond_angles_degrees": [117.6, 117.9, 120.9], "iao_charge": 0.0}], "new_bonds_angstrom": {"C153–N281": 1.52, "C163–N281": 1.52, "C165–N281": 1.56}, "largest_move_of_a_host_atom_angstrom": {"within 5 Å": 0.29, "beyond": 0.07}, "hirshfeld_spins": {"N281": 0.44}, "hyperfine_couplings_MHz": [{"atom": "N281", "isotope": "N-14", "isotropic": 45.2, "principal_values": [15.5, 15.6, 104.4]}, {"atom": "Si148", "isotope": "Si-29", "isotropic": -37.9, "principal_values": [-53.1, -30.3, -30.2]}, {"atom": "Si138", "isotope": "Si-29", "isotropic": -31.5, "principal_values": [-45.5, -24.6, -24.5]}, {"atom": "C163", "isotope": "C-13", "isotropic": -14.3, "principal_values": [-22.7, -19.6, -0.5]}], "localised_orbitals": [{"eV": 0.98, "spin": "down", "filling": 0.0, "share_on_the_near_atoms": 0.82, "largest_shares": {"N281": 0.36, "C153": 0.07, "C163": 0.07, "C165": 0.06}}], "included_correction_for_periodic_images_eV": 0.1}, {"charge": "0", "net_spin_moment_mu_B": 0, "atoms": [{"atom": "N281", "bonds_angstrom": {"C153": 1.555, "C163": 1.566, "C165": 1.591}, "bond_angles_degrees": [115.7, 116.3, 119.3], "iao_charge": -0.27}], "new_bonds_angstrom": {"C153–N281": 1.56, "C163–N281": 1.57, "C165–N281": 1.59}, "largest_move_of_a_host_atom_angstrom": {"within 5 Å": 0.26, "beyond": 0.04}, "localised_orbitals": [{"eV": 0.59, "spin": "both", "filling": 1.0, "share_on_the_near_atoms": 0.82, "largest_shares": {"N281": 0.38, "C163": 0.07, "C153": 0.07, "C165": 0.07}}], "included_correction_for_periodic_images_eV": 0.0, "near_atoms_angstrom": {"N281": [0.0, 0.0, 0.0], "C153": [1.13, -1.03, -0.29], "C163": [-1.46, -0.48, -0.31], "C165": [0.37, 1.53, -0.21], "Si150": [0.42, 1.72, -2.16], "Si138": [1.27, -1.19, -2.22], "Si148": [-1.68, -0.52, -2.24], "Si178": [0.74, -2.84, 0.24], "Si177": [-2.89, 0.66, 0.2], "Si171": [2.94, -0.64, 0.4], "Si180": [-0.94, 2.88, 0.34], "Si172": [2.14, 2.25, 0.43], "Si176": [-2.13, -2.39, 0.26], "C124": [1.71, 0.52, -2.81], "C135": [-1.27, 1.22, -2.85], "O271": [0.45, -2.77, 1.87], "C134": [-0.41, -1.71, -2.91]}}, {"charge": "−1", "net_spin_moment_mu_B": 1, "atoms": [{"atom": "N281", "bonds_angstrom": {"C163": 1.491, "C153": 1.503}, "bond_angles_degrees": [123.4], "iao_charge": -0.34}], "new_bonds_angstrom": {"C153–N281": 1.5, "C163–N281": 1.49}, "largest_move_of_a_host_atom_angstrom": {"within 5 Å": 0.23, "beyond": 0.05}, "hirshfeld_spins": {"N281": 0.52, "C165": 0.15}, "hyperfine_couplings_MHz": [{"atom": "C165", "isotope": "C-13", "isotropic": 98.9, "principal_values": [81.5, 81.6, 133.7]}, {"atom": "N281", "isotope": "N-14", "isotropic": 63.7, "principal_values": [31.2, 32.1, 127.9]}, {"atom": "Si176", "isotope": "Si-29", "isotropic": -54.8, "principal_values": [-64.5, -50.3, -49.6]}, {"atom": "Si178", "isotope": "Si-29", "isotropic": -41.4, "principal_values": [-48.8, -37.9, -37.4]}], "localised_orbitals": [{"eV": 0.76, "spin": "down", "filling": 1.0, "share_on_the_near_atoms": 0.79, "largest_shares": {"N281": 0.31, "C163": 0.13, "C153": 0.09, "C165": 0.07}}, {"eV": 0.89, "spin": "up", "filling": 1.0, "share_on_the_near_atoms": 0.79, "largest_shares": {"N281": 0.33, "C165": 0.09, "C153": 0.09, "C163": 0.09}}, {"eV": 1.55, "spin": "down", "filling": 1.0, "share_on_the_near_atoms": 0.79, "largest_shares": {"C165": 0.32, "N281": 0.2}}, {"eV": 2.0, "spin": "up", "filling": 1.0, "share_on_the_near_atoms": 0.78, "largest_shares": {"C165": 0.34, "N281": 0.23}}, {"eV": 4.01, "spin": "down", "filling": 0.0, "share_on_the_near_atoms": 0.55, "largest_shares": {"N281": 0.24, "C165": 0.08}}], "included_correction_for_periodic_images_eV": 0.11}, {"charge": "−2", "net_spin_moment_mu_B": 0, "atoms": [{"atom": "N281", "bonds_angstrom": {"C163": 1.52, "C153": 1.553, "Si178": 1.951}, "bond_angles_degrees": [61.6, 118.7, 126.3], "iao_charge": -0.59}], "new_bonds_angstrom": {"C153–N281": 1.55, "C163–N281": 1.52, "Si178–N281": 1.95}, "largest_move_of_a_host_atom_angstrom": {"within 5 Å": 0.25, "beyond": 0.12}, "localised_orbitals": [{"eV": 1.04, "spin": "both", "filling": 1.0, "share_on_the_near_atoms": 0.8, "largest_shares": {"N281": 0.35, "C153": 0.13, "C163": 0.12}}, {"eV": 2.06, "spin": "both", "filling": 1.0, "share_on_the_near_atoms": 0.67, "largest_shares": {"C165": 0.5}}, {"eV": 2.46, "spin": "both", "filling": 1.0, "share_on_the_near_atoms": 0.79, "largest_shares": {"N281": 0.41, "C153": 0.1}}], "included_correction_for_periodic_images_eV": 0.43}], "higher_forms_with_the_passivant": {"charge −1": {"r²SCAN": [{"eV_higher": 0.14, "net_spin_moment_mu_B": 1, "new_bonds_angstrom": {"C153–N281": 1.53, "C165–N281": 1.53}}, {"eV_higher": 0.36, "net_spin_moment_mu_B": 1, "new_bonds_angstrom": {"C163–N281": 1.52, "C165–N281": 1.54}}]}, "charge −2": {"HSE06": [{"eV_higher": 0.37, "net_spin_moment_mu_B": 0, "new_bonds_angstrom": {"C163–N281": 1.53, "C165–N281": 1.54, "Si177–N281": 2.07}}]}}, "charges_tried_and_not_held_with_the_passivant": {"r²SCAN": {"+4": "a hole lay in the stack's own filled states, wholly or in part", "+3": "a hole lay in the stack's own filled states, wholly or in part", "+2": "a hole lay in the stack's own filled states, wholly or in part", "−3": "an electron lay in the stack's own empty states, wholly or in part", "−4": "an electron lay in the stack's own empty states, wholly or in part"}}, "run_times": ["r²SCAN relaxation in our DFT code, 5 runs (279 to 280 atoms): 40 to 180 s each on 16 vCPUs (AMD EPYC, Intel Xeon).", "search of the defect's forms with the learned potential PET-MAD, 2 runs (279 atoms): 289 to 338 s each on 16 vCPUs (AMD EPYC, Intel Xeon).", "r²SCAN single point with a search for lower states in our DFT code, 4 runs (279 to 280 atoms): 90 to 271 s each on 16 vCPUs (AMD EPYC).", "r²SCAN rough single points on the proposed forms in our DFT code, 3 runs (279 atoms): 87 to 104 s each on 16 vCPUs (AMD EPYC, Intel Xeon, Intel Xeon 6975P-C).", "HSE06 relaxation in our DFT code (280 atoms): 263 s on 16 vCPUs (AMD EPYC).", "HSE06 single point with a search for lower states in our DFT code, 4 runs (279 to 280 atoms): 31 to 43 s each on one H200.", "HSE06 relaxation in our DFT code, 3 runs (279 atoms): 14 to 21 s each on one H200.", "HISS single point with a search for lower states in our DFT code, 4 runs (279 to 280 atoms): 44 to 70 s each on one H200.", "TASK single point with a search for lower states in our DFT code, 4 runs (279 to 280 atoms): 89 to 264 s each on 16 vCPUs (AMD EPYC).", "r²SCAN relaxation in our DFT code, 20 runs (279 atoms): 11 to 28 s each on one H100.", "r²SCAN single point with a search for lower states in our DFT code, 6 runs (279 atoms): 12 to 24 s each on one H100.", "HSE06 relaxation in our DFT code, 6 runs (279 atoms): 16 to 35 s each on one H100.", "HSE06 single point with a search for lower states in our DFT code, 5 runs (279 atoms): 32 to 39 s each on one H100.", "HISS single point with a search for lower states in our DFT code, 5 runs (279 atoms): 47 to 59 s each on one H100.", "TASK single point with a search for lower states in our DFT code, 5 runs (279 atoms): 12 to 19 s each on one H100."]}